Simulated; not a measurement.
{"formula": "Ti4IrSb2", "space_group": "I4/mcm", "property": "Mössbauer parameters", "of": {"nucleus": "193Ir"}, "method": {"name": "r²SCAN", "program": "dft", "known_error": "These runs use the DFT code's usual PAW data, as the ground state did."}, "notes": ["The hyperfine field rests on the calculated magnetic order, leaves out its orbital and dipolar parts, which can be as large, and isn't given as a value. It has hardly been tested at this nucleus, and may be several times off.", "Spin–orbit coupling is left out, which can move the gradients at and beside Ir and Sb. In our tests it moved some heavy elements' by next to nothing, and Bi's in Bi₂Se₃ by over half.", "The gradients are those of the magnetic state, whose order, uneven filling of the orbitals or slight distortion can give a site a gradient or an asymmetry that the structure's symmetry forbids."], "caution": "The crystal's structure or ground state is in some doubt; see the notes after the results.", "structure": {"cell": {"a": 10.391, "c": 5.089}, "sites": [["Ti", "16k", 0.0833, 0.2067, 0], ["Ir", "4a", 0, 0, 0.25], ["Sb", "8h", 0.1458, 0.6458, 0]], "relaxed_in": "r²SCAN", "starting_structure": "a calculated one, made by putting other elements into a structure from the Materials Project or the Crystallography Open Database and relaxing it with the learned potential PET-OMat"}, "values": {"sites": {"Ir": {"isomer_shift_mm_per_s": 2.45, "quadrupole_splitting_mm_per_s": -2.45, "Vzz_1e21_V_per_m2": -15.9, "asymmetry": 0, "Vzz_axis": "along c (towards a neighbouring Ir)", "contact_hyperfine_field_T": null}}}, "ground_state": {"method": "r²SCAN", "program": "dft", "energy_above_hull_meV_per_atom": 55, "magnetic_order": "antiferromagnetic"}, "notes_on_the_results": {"notes": ["The parameters are for atoms at rest. Velocities are for the γ ray of 73 keV. The splitting has the sign of eQVzz, for the ground level's tabulated quadrupole moment Q of +751 mb (Stone, IAEA, INDC(NDS)-0833, 2021).", "At Ir the calculation gives a contact hyperfine field of zero.", "By Löwdin's projections in the DFT code, Ir's d orbitals hold 7.90 electrons, and dxy + dx²−y² − (dxz + dyz)/2 − dz² is +0.06, with z along the axis of Vzz. These counts move charge from anions to cations, so they compare only between sites with like neighbours, and to about 0.03 electron. A positive imbalance makes Vzz more positive, but uneven p orbitals, which aren't counted, often outweigh it.", "The isomer shift is against Ir metal, from the density at the nucleus by a straight line that is fitted to the measured shifts of 7 sites. So few sites make the known error itself unsure, and five of them are complex ions, which we calculated in salts of our own choice.", "The remaining notes are on the crystal's structure and ground state.", "DFT often gives a metal weak moments that the real one lacks, so this one's may not be real."]}, "run_times": {"this_property": ["r²SCAN single point with electric field gradients (28 atoms, 180 k-points, spin-polarised): 2.0 min on 16 vCPUs (Intel Xeon).", "r²SCAN single point with electric field gradients on a coarser k-mesh as a check (28 atoms, 90 k-points, spin-polarised): 4.5 min on 4 vCPUs (Intel Xeon).", "r²SCAN single point (28 atoms, 160 k-points, spin-polarised): 2.6 min on 16 vCPUs (Intel Xeon).", "Together these used 91 vCPU-minutes."]}}